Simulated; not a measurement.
{"formula": "Cs2Sr(SeO3)2", "space_group": "R-3m", "property": "effective masses", "method": {"name": "r²SCAN without spin–orbit coupling or phonons, as the bare bands' conductivity masses, averaged over each edge's carriers at 300 K", "program": "The DFT code and BoltzTraP2 26.3.1", "known_error": "We have no test on bands as narrow as its holes', whose masses depend strongly on the functional, and whose real carriers often hop as small polarons, while in our tests the electrons' masses of 12 semiconductors were 8% off HSE06's."}, "notes": ["A carrier's mass is the harmonic mean over directions.", "The distance to the next band is the least at one k-point, among the states within 0.1 eV of the edge.", "Coordinates of k are in the reciprocal axes of the conventional cell.", "The remaining notes are on the crystal's structure and ground state.", "The gap in r²SCAN is typically 20 to 30% too narrow, by our tests."], "structure": {"cell": {"a": 6.07, "c": 21.164}, "sites": [["Cs", "6c", 0, 0, 0.1994], ["Sr", "3a", 0, 0, 0], ["Se", "6c", 0, 0, 0.3764], ["O", "18h", 0.1474, 0.8526, 0.5908]], "relaxed_in": "r²SCAN", "starting_structure": "a calculated one, made by putting other elements into a structure from the Materials Project or the Crystallography Open Database and relaxing it with the learned potential PET-OMat"}, "values": {"electron_mass_mₑ": 2.0, "electron_masses_by_direction_mₑ": {"in the ab plane": 1.6, "along c": 4.3}, "electron_density_of_states_mass_mₑ": 6.6, "effective_density_of_conduction_states_at_300_K_per_cm3": 4.2e+20, "conduction_bottom_at": "near k = (0.29, 0.29, 0)", "distance_to_the_next_conduction_band_eV": 0.22, "hole_mass_mₑ": 4.8, "hole_masses_by_direction_mₑ": {"in the ab plane": 17, "along c": 2.0}, "hole_density_of_states_mass_mₑ": 14, "effective_density_of_valence_states_at_300_K_per_cm3": 1.3e+21, "valence_top_at": "zone-boundary point k = (0, 0, 1.5)", "distance_to_the_next_valence_band_eV": 0.07}, "ground_state": {"method": "r²SCAN", "program": "dft", "energy_above_hull_meV_per_atom": 2, "magnetic_order": "none"}, "run_times": {"this_property": ["r²SCAN single point with band energies, 3 runs (11 atoms, 50 k-points): from 6 s (bands at 10 k-points) to 10 s (bands at 32 k-points) on 4 vCPUs, summing to 23 s.", "r²SCAN single point with band energies, 4 runs (11 atoms, 50 k-points): from 9 s (bands at 260 k-points) to 10 s (bands at 216 k-points) on 16 vCPUs (AMD EPYC), summing to 37 s.", "BoltzTraP2, band interpolation and Boltzmann transport (11 atoms, 5 bands, 478 irreducible k-points): 19 s on 4 vCPUs (Intel Xeon).", "Together these used 13 vCPU-minutes."]}}